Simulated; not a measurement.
{"formula": "CaSb2", "space_group": "P2_1/m", "property": "electron–phonon coupling and superconductivity", "method": {"name": "Harmonic phonons and their coupling to the electrons by linear response in PBEsol, with spin–orbit coupling, and then the isotropic Eliashberg equations, with an assumed μ* of 0.13, the conventional value (arXiv:cond-mat/9604124), which we take at the phonons' root mean square energy", "program": "dft", "known_error": "In our tests on 11 heavy superconductors it gave 0.4 to 3.4 times the measured transition temperatures, and typically 0.8 times."}, "notes": ["The mesh of phonons stands for a supercell 12 Å wide. The electrons' smearing of 0.4 eV, with which the phonons were calculated, can hide a weak charge-density wave. For the sums over the Fermi surface, the phonons and their coupling were interpolated onto a much denser mesh.", "Our own script gets the gap at 0 K, which is Δ and not 2Δ, from the isotropic transition by Mitrović's fit, the coherence length from that gap, and the penetration depth from λ and the plasma energy, as means over directions for a crystal without defects.", "It's in PBEsol since we don't run r²SCAN's linear response with spin–orbit coupling."], "caution": "Some of these results are doubtful; see the notes after them.", "structure": {"cell": {"a": 4.724, "b": 4.187, "c": 9.069, "beta": 106.37}, "sites": [["Ca", "2e", 0.0635, 0.25, 0.2148], ["Sb", "2e", 0.4825, 0.25, 0.8843], ["Sb", "2e", 0.7038, 0.25, 0.4824]], "relaxed_in": "r²SCAN+rVV10", "starting_structure": "a calculated one from the Materials Project"}, "values": {"electron_phonon_coupling_lambda": 0.45, "lambda_by_the_element_that_moves": {"Ca": 0.07, "Sb": 0.37}, "three_lowest_branches_share_of_lambda_percent": 27, "most_strongly_coupled_share_of_the_zone_that_gives_half_of_lambda_percent": 32, "superconducting_temperature_K": 0.35, "superconducting_temperature_at_other_mu_star_K": {"0.10": 0.69, "0.16": 0.15}, "superconducting_temperature_anisotropic_K": 0.97, "superconducting_temperature_by_mcmillans_formula_K": 0.41, "superconducting_temperature_by_allen_and_dynes_formula_K": 0.41, "superconducting_gap_meV": 0.053, "london_penetration_depth_nm": 54, "coherence_length_nm": 2400, "sommerfeld_coefficient_with_phonon_enhancement_mJ_per_K2_per_mol_of_formula_units": 2.6, "states_of_both_spins_at_fermi_level_per_eV_per_atom": 0.25, "plasma_energy_eV": 4.4, "root_mean_square_fermi_speed_1e6_m_per_s": 0.9, "coupling_weighted_logarithmic_mean_phonon_energy_meV": 8.9, "coupling_weighted_root_mean_square_phonon_energy_meV": 11, "lambda_times_mean_square_phonon_energy_meV2": 56, "phonon_energy_below_which_half_of_lambda_lies_meV": 9.4, "highest_phonon_energy_meV": 24}, "measured": ["The measured electron–phonon coupling is 0.458, by McMillan's formula, from the critical and Debye temperatures, on a single crystal (Oudah et al., arXiv:2106.06175, 2021).", "The measured superconducting critical temperature is 1.52 K, by heat capacity, on a single crystal (Oudah et al., arXiv:2106.06175, 2021).", "The measured Sommerfeld coefficient is 1.78 mJ/K² per mole of formula units, from 0.55 to 4 K, by heat capacity, on a single crystal (Oudah et al., arXiv:2106.06175, 2021).", "The coupling isn't measured directly. It is fitted to a tunnelling spectrum, or worked out from the critical temperature with an assumed Coulomb repulsion.", "A measured coefficient includes the enhancement of the electrons' mass by phonons and by spin fluctuations.", "Measured: Sommerfeld coefficient 0.593 mJ/(K² mol of atoms) (from 0.55 to 4 K, by heat capacity, on a single crystal).", "Measured: electron–phonon coupling constant 0.458 (monoclinic, single crystal, by McMillan's formula, specific heat and Tc)."], "ground_state": {"method": "r²SCAN+rVV10", "program": "dft", "energy_above_hull_meV_per_atom": 0, "magnetic_order": "none"}, "notes_on_the_results": {"notes": ["The values aren't for the structure given, but for the one to which it relaxes again in PBEsol without dispersion forces or spin–orbit coupling, where its volume is 5.6% smaller, its cell's proportions change by 7%, its atoms move by up to 0.22 Å and its space group becomes Cmcm. Any axes are those of the new cell.", "The anisotropic transition temperature is from equations that let the gap vary over the Fermi surface, and follow the density of states away from the Fermi level. At a quarter of that temperature, the middle 90% of the states at the Fermi level have gaps of 0.021 to 0.180 meV, a spread of 164% of their mean. With a transition under 1 K, that spread is unsure, and isn't among the values.", "With an eighth of the points on the mesh for the Fermi surface, λ comes out 1% higher, and the transition within 0.1 K. The full mesh's density of states is within 3% of the converged one. The phonons' own mesh wasn't refined. At q = (0, 1, 0), q = (0, 1, 0.5), q = (0.5, 0.5, 0), q = (0.5, 0.5, 0.5), q = (0.5, −0.5, 0) and q = (0.5, −0.5, 0.5) in the reciprocal axes of the cell that it relaxes to, in another space group, where a distortion would double the primitive cell, the phonons are merely interpolated, so an instability there could be missed.", "In PBEsol the crystal relaxed again into space group Cmcm. So a difference from a value for the structure given may be partly the structure's.", "A run warned that the anisotropic equations gave gaps of both signs. An assumed μ* can then stand for too little repulsion, so their transition temperature may be too high."]}, "run_times": {"this_property": ["PBEsol single point (6 atoms, 48 k-points): 4 s on 4 vCPUs (AMD EPYC).", "PBEsol relaxation, 2 runs (6 atoms, 7 steps): 18 s (224 k-points) and 21 s (252 k-points) on 4 vCPUs (AMD EPYC).", "PBEsol relaxation (6 atoms, 540 k-points, 6 steps): 16 s on 16 vCPUs (AMD EPYC).", "PBEsol+SOC DFPT electron–phonon coupling with its ground state, Boltzmann resistivity and Eliashberg equations (6 atoms, 324 k-points, 12-point q-mesh, 6,144-point fine k- and q-mesh): 58 min on 60 vCPUs (Intel Xeon).", "Together these used 58 vCPU-hours."]}}